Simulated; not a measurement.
{"formula": "C4H4N2", "space_group": "P2_1/c", "property": "refractive index and optical absorption", "method": {"name": "r²SCAN+rVV10 by independent particles, moved to HSE06's gap, without excitons, local fields, phonons or spin–orbit coupling", "program": "dft", "known_error": "In our tests on three crystals of molecules or rare-gas atoms the refractive index was 6 to 9% too high, partly because their relaxed cells are denser than the measured ones."}, "notes": ["Local fields, which are strong in a molecule or a molecular ion, would lower the index most along its bonds, and can halve the birefringence.", "The onsets rest on HSE06's gap, which is too narrow in such crystals, and leave out excitons, which lower a real edge and so take back much of that error, or reverse it. In our two tests, that gap lay 0.3 and 0.4 eV above the measured edge of absorption.", "Coordinates of k are in the reciprocal axes of the conventional cell.", "The remaining notes are on the crystal's structure and ground state.", "In a crystal of molecules, the gap in r²SCAN+rVV10 was typically 35 to 45% narrower than by G₀W₀ in our tests."], "structure": {"cell": {"a": 10.927, "b": 3.572, "c": 10.92, "beta": 117.02}, "sites": [["C", "4e", 0.0509, 0.1176, 0.1296], ["C", "4e", 0.1285, 0.1257, 0.0581], ["C", "4e", 0.3705, 0.6193, 0.9412], ["C", "4e", 0.4508, 0.6291, 0.0831], ["H", "4e", 0.0926, 0.2169, 0.2351], ["H", "4e", 0.2337, 0.2264, 0.1078], ["H", "4e", 0.2652, 0.7205, 0.8954], ["H", "4e", 0.4102, 0.7366, 0.1506], ["N", "4e", 0.0783, 0.4918, 0.4283], ["N", "4e", 0.4192, 0.4899, 0.8573]], "relaxed_in": "r²SCAN+rVV10", "starting_structure": "a measured one from the Crystallography Open Database"}, "values": {"refractive_index_at_long_wavelengths": 1.73, "electronic_permittivity": 3.0, "refractive_index_at_589_nm": 1.77, "refractive_index_at_589_nm_by_polarisation": {"along b": 1.56, "at 49° from c": 1.86, "at 22° from a": 1.86}, "birefringence_at_long_wavelengths": 0.279, "birefringence_at_589_nm": 0.302, "abbe_number": 29, "onset_of_direct_absorption_at_1_per_μm_eV": 4.39, "onset_above_band_gap_eV": 0.38, "onset_of_direct_absorption_at_10_per_μm_eV": 5.75, "direct_absorption_at_589_nm_per_μm": 0, "efficiency_of_an_ideal_solar_cell_0.5_μm_thick_by_direct_absorption_percent": 0.0}, "ground_state": {"method": "r²SCAN+rVV10", "program": "dft", "energy_above_hull_meV_per_atom": 266, "magnetic_order": "none"}, "notes_on_the_results": {"notes": ["Every transition is moved up by 1.28 eV, which makes the least direct gap 4.38 eV, as in HSE06. The band gap in HSE06 is 4.01 eV, and without phonons nothing is absorbed between the two.", "The transition across r²SCAN+rVV10's least direct gap, at a point near k = (0, 0.33, 0), is forbidden or nearly so: its Kane energy 2|p|²/m is under 0.01 eV. The first transition at that point whose mean Kane energy is 1 eV or more lies 1.46 eV higher.", "The polarisations' onsets lie close together: their spread, from where one reaches 1 per μm to where all do, is 0.08 eV.", "Up to 11 eV, the mean ε₂, smoothed by 0.1 eV, has 5 peaks, of which the lowest in energy and the most prominent are 0.37 at 4.6 eV, 8.5 at 5.9 eV, 5.9 at 6.8 eV and 3.6 at 8.4 eV.", "The remaining notes are on the crystal's structure and ground state.", "Its volume ends 10% smaller and its cell's b ends 6% shorter than in the measured structure from which it began. The calculation leaves out thermal and zero-point expansion.", "Another structure of this formula, a measured one (COD 4516344) in space group Pna2_1, made of separate C₄H₄N₂ molecules whose atoms are bonded differently, lies 20 meV per atom below the crystal."]}, "run_times": {"this_property": ["HSE06 single point with band energies (40 atoms, 36 k-points, bands at 6 k-points): 32 s on 16 vCPUs (AMD EPYC).", "r²SCAN+rVV10 single point with independent-particle optics (40 atoms, 48 k-points, 24-point k-mesh for the optics, 155 bands, k·p interpolation between the k-points): 26 s on 16 vCPUs (AMD EPYC).", "r²SCAN+rVV10 single point with independent-particle optics (40 atoms, 48 k-points, 1 k-point for the optics, 56 empty bands): 16 s on 16 vCPUs (AMD EPYC).", "Together these used 20 vCPU-minutes."]}}